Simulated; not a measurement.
{"material": "amorphous Zr₅₆Hf₄₄ oxide", "family": "amorphous high-κ oxides", "design": {"base": "Hf", "second": "Zr", "second_percent": 56, "third": null, "third_percent": 0, "fourth": null, "fourth_percent": 0, "nitrogen": 0}, "nominal_atomic_percent": {"Hf": 14.67, "O": 66.67, "Zr": 18.67}, "method": "One cell of this glass, which learned potentials quenched from the melt and DFT then relaxed. One cell's values scatter about the glass's. Springs kept the hot anions from pairing. So fast a quench leaves more disorder than a real glass has, and the composition may really crystallise or unmix. VASP then calculated the cells in r²SCAN+rVV10 at one k-point, without spin. A cell counts as relaxed if no force is over 0.15 eV/Å. A learned potential proposes how the ions follow a strain or a field, and directions in which it slides are pinned. That can leave one cell's modulus a fifth too high. The moduli are Voigt's averages, an upper bound. Neighbours are counted within 1.32 times the cation's usual distance to its three nearest anions, and their means are over the cations. The mean bond length averages each kind of bond's median. The formation energy is from the elements' crystals and molecules, whose runs had their own cutoff and k-meshes, with no correction. The electrons' responses are plain r²SCAN's. The spectrum is of independent electrons on a finer mesh, with the empty bands raised by HSE06's shift. Tauc's line is fitted where α is 30,000 to 200,000 per cm, and no gap is given where it ends well below the cells' lowest transitions. The index is at 633 nm, from ε∞ in a finite field, with that spectrum's dispersion.", "check_against_measurements": {"summary": "Against measurements on dense films and bulk glasses of oxides and oxynitrides, this method's mean error, and its root-mean-square error in a change, were: density 1% low and 5% (45 cases); Young's modulus 18% low and 21% (29 cases); index 1% high and 3% (34 cases); dielectric constant κ 3% low and 37% (76 cases); Tauc gap 13% low and 23% (31 cases, and 1 with no value). Over amorphous materials of all sorts, they were 1% high and 2% for 50 bond lengths, and 1% high and 13% for 53 coordination numbers. No formation energy or thermal conductivity was compared.", "properties": {"density": {"bar": "met", "least_change_taken_as_resolved": "12%"}, "Young's modulus": {"bar": "missed, with an error in a change of 21% (23% among films), against a bar of 11% and 64% for predicting no change", "least_change_taken_as_resolved": "26%"}, "refractive index": {"bar": "missed, with an error in a change of 4.1% among films, against a bar of 3.5% and 19% for predicting no change", "least_change_taken_as_resolved": "7%"}, "dielectric constant κ": {"bar": "missed, with an error in a change of 37% (45% among films), against a bar of 15% and 90% for predicting no change", "least_change_taken_as_resolved": "57%"}, "Tauc gap": {"bar": "missed, with an error in a change of 23%, against a bar of 9% and 39% for predicting no change", "least_change_taken_as_resolved": "26%"}, "mean bond length": {"bar": "missed, with an error in a change of 2.7% among films, against a bar of 2% and 22% for predicting no change", "least_change_taken_as_resolved": "4%"}, "mean coordination number": {"bar": "missed, with an error in a change of 13% (15% among films), against a bar of 10% and 69% for predicting no change", "least_change_taken_as_resolved": "17%"}}}, "known_limit": "In the comparison with measurements, five of nine films with much La or Zr had a calculated κ of 1.6 to 1.8 times the measured one, though two of LaLuO₃ had a third too little. So a rise in κ that comes from adding either may not be real.", "atoms_in_the_cell": {"Hf": 15, "O": 68, "Zr": 19}, "density_g_per_cm3": 7.342, "youngs_modulus_gpa": 159.684, "mean_coordination": 6.735, "mean_bond_length_angstrom": 2.13, "formation_energy_ev_per_atom": -3.7, "static_dielectric_constant": 22.158, "refractive_index": 2.163, "tauc_gap_ev": 4.992, "bulk_modulus_gpa": 143.035, "shear_modulus_gpa": 60.766, "electronic_dielectric_constant": 4.529, "hse06_gap_between_levels_at_gamma_ev": 4.64, "failures": [], "structure_from_the_learned_potential": {"cubic_cell_side_angstrom": 10.769, "positions_angstrom": {"Hf": [[6.804, 4.045, 3.578], [3.346, 9.827, 5.562], [5.402, 6.689, 2.12], [6.852, 1.546, 0.368], [8.483, 9.506, 5.485], [4.404, 2.786, 2.073], [0.748, 3.338, 8.14], [0.394, 8.984, 7.675], [9.107, 3.947, 10.708], [7.426, 6.592, 5.345], [3.543, 3.128, 5.392], [2.678, 6.336, 7.183], [6.398, 3.933, 7.266], [1.007, 0.942, 5.707], [3.699, 8.06, 9.893]], "O": [[3.726, 9.741, 0.312], [9.17, 8.173, 7.341], [3.043, 1.194, 5.285], [7.396, 10.766, 1.841], [4.158, 9.516, 8.451], [1.5, 8.909, 2.083], [1.07, 5.333, 1.976], [6.174, 4.863, 5.466], [0.388, 3.197, 0.662], [3.671, 6.858, 2.934], [7.308, 0.201, 9.606], [5.305, 4.682, 2.16], [5.16, 6.984, 0.121], [2.779, 8.038, 6.147], [6.483, 1.842, 7.503], [4.2, 6.808, 8.379], [1.883, 10.529, 7.218], [6.772, 8.462, 5.261], [1.999, 2.053, 9.205], [10.468, 4.722, 7.015], [10.166, 10.493, 8.773], [8.727, 5.103, 4.726], [1.812, 8.907, 9.226], [9.581, 9.896, 0.401], [1.42, 10.669, 0.154], [6.667, 2.57, 2.126], [7.661, 8.005, 10.722], [10.747, 1.057, 2.06], [9.122, 7.628, 4.553], [10.226, 1.789, 6.854], [10.693, 1.866, 4.26], [8.262, 5.604, 9.738], [4.828, 0.674, 2.39], [0.792, 6.945, 4.167], [2.568, 1.666, 1.988], [8.306, 3.372, 6.971], [4.997, 2.287, 0.14], [10.001, 2.451, 9.308], [7.53, 0.27, 4.518], [4.384, 1.183, 8.756], [5.2, 10.432, 5.91], [2.342, 4.631, 8.652], [1.672, 10.277, 4.227], [10.15, 7.844, 9.542], [5.129, 2.9, 4.132], [1.578, 2.901, 6.315], [8.929, 4.736, 1.799], [10.688, 4.92, 9.606], [2.789, 3.685, 3.389], [2.116, 7.021, 10.766], [0.265, 4.345, 4.013], [10.578, 9.782, 5.797], [5.618, 4.639, 9.019], [4.379, 3.386, 7.166], [6.362, 8.535, 2.479], [8.827, 1.976, 0.927], [6.601, 8.486, 8.483], [7.515, 6.015, 7.372], [9.993, 7.671, 1.932], [4.002, 9.449, 3.695], [9.346, 9.895, 3.383], [7.583, 2.881, 9.761], [0.809, 6.968, 7.571], [7.947, 10.47, 7.238], [6.968, 6.169, 3.332], [3.239, 3.982, 0.395], [2.955, 5.2, 5.562], [8.328, 2.747, 4.123]], "Zr": [[0.63, 8.645, 0.244], [1.63, 5.05, 0.056], [8.267, 8.823, 1.656], [2.736, 0.106, 9.201], [0.28, 8.84, 3.738], [10.556, 1.066, 0.023], [5.915, 10.224, 3.578], [8.451, 9.226, 9.172], [9.864, 5.896, 3.171], [5.798, 10.63, 7.829], [8.799, 1.16, 2.944], [2.282, 5.722, 3.669], [2.958, 10.45, 2.098], [0.964, 2.852, 2.584], [6.488, 6.6, 9.28], [9.804, 3.442, 5.447], [9.634, 6.195, 8.188], [8.457, 1.617, 8.046], [4.009, 3.213, 9.303]]}}, "structure_relaxed_by_dft": {"cubic_cell_side_angstrom": 10.754, "positions_angstrom": {"Hf": [[6.817, 4.037, 3.559], [3.331, 9.846, 5.607], [5.399, 6.659, 2.085], [6.843, 1.531, 0.362], [8.488, 9.486, 5.477], [4.404, 2.765, 2.097], [0.737, 3.317, 8.115], [0.515, 8.906, 7.582], [9.082, 3.922, 10.705], [7.419, 6.577, 5.323], [3.532, 3.146, 5.384], [2.652, 6.3, 7.2], [6.391, 3.925, 7.261], [1.0, 0.95, 5.693], [3.706, 8.066, 9.85]], "O": [[3.75, 9.711, 0.318], [9.221, 8.161, 7.333], [3.055, 1.196, 5.309], [7.367, 10.74, 1.825], [4.128, 9.518, 8.386], [1.503, 8.875, 2.077], [1.02, 5.463, 1.929], [6.187, 4.84, 5.456], [0.374, 3.201, 0.694], [3.675, 6.827, 2.902], [7.338, 0.212, 9.58], [5.334, 4.65, 2.125], [5.146, 6.97, 0.091], [2.454, 8.168, 6.325], [6.474, 1.836, 7.471], [4.212, 6.832, 8.3], [1.876, 10.595, 7.224], [6.763, 8.458, 5.231], [2.011, 2.086, 9.182], [10.449, 4.711, 7.002], [10.247, 10.435, 8.76], [8.721, 5.098, 4.699], [1.827, 8.906, 9.209], [9.56, 9.879, 0.381], [1.44, 10.662, 0.165], [6.686, 2.52, 2.143], [7.645, 7.994, 10.682], [10.724, 1.001, 2.056], [9.119, 7.61, 4.567], [10.237, 1.818, 6.861], [10.654, 1.85, 4.25], [8.237, 5.576, 9.736], [4.805, 0.65, 2.443], [0.797, 6.945, 4.177], [2.571, 1.647, 1.979], [8.297, 3.377, 6.948], [4.998, 2.299, 0.172], [9.98, 2.431, 9.298], [7.521, 0.266, 4.523], [4.412, 1.18, 8.795], [5.205, 10.41, 5.915], [2.34, 4.651, 8.615], [1.681, 10.29, 4.214], [10.127, 7.782, 9.582], [5.117, 2.908, 4.127], [1.554, 2.936, 6.25], [8.854, 4.712, 1.814], [10.661, 4.865, 9.59], [2.774, 3.674, 3.376], [2.136, 7.02, 10.709], [0.279, 4.333, 3.952], [10.57, 9.788, 5.772], [5.599, 4.638, 9.017], [4.371, 3.385, 7.157], [6.324, 8.512, 2.452], [8.817, 1.96, 0.911], [6.601, 8.512, 8.455], [7.498, 6.015, 7.36], [9.958, 7.674, 1.935], [3.982, 9.385, 3.757], [9.309, 9.863, 3.374], [7.557, 2.887, 9.739], [0.797, 6.874, 7.68], [7.979, 10.459, 7.225], [6.943, 6.167, 3.334], [3.211, 3.985, 0.403], [2.967, 5.25, 5.533], [8.314, 2.74, 4.136]], "Zr": [[0.63, 8.618, 0.227], [1.611, 5.056, 0.049], [8.226, 8.822, 1.633], [2.729, 0.129, 9.179], [0.284, 8.834, 3.734], [10.529, 1.027, 0.003], [5.892, 10.162, 3.627], [8.508, 9.221, 9.139], [9.849, 5.904, 3.136], [5.814, 10.598, 7.84], [8.756, 1.157, 2.946], [2.255, 5.706, 3.624], [2.955, 10.41, 2.105], [0.954, 2.77, 2.581], [6.491, 6.608, 9.255], [9.806, 3.459, 5.426], [9.616, 6.173, 8.2], [8.446, 1.628, 8.02], [4.017, 3.221, 9.312]]}}, "run_times": ["melt and quench on the learned potential PET-MAD-S 1.6, 6 runs (102 atoms): 4,083 to 8,525 s each on 4 vCPUs (AMD EPYC, Intel Xeon).", "r²SCAN+rVV10 relaxation in VASP, 6 runs (102 atoms): 311 to 1,304 s each on 16 vCPUs (AMD EPYC, Intel Xeon).", "r²SCAN response to a field in VASP, 4 runs (102 atoms): 1,304 to 2,703 s each on 16 vCPUs (AMD EPYC, Intel Xeon).", "r²SCAN+rVV10 force constants in VASP, 4 runs (102 atoms): 494 to 635 s each on 16 vCPUs (AMD EPYC, Intel Xeon).", "r²SCAN+rVV10 elastic constants in VASP, 5 runs (102 atoms): 901 to 1,214 s each on 16 vCPUs (AMD EPYC, Intel Xeon).", "HSE06 levels in VASP, 4 runs (102 atoms): 177 to 217 s each on 16 vCPUs (AMD EPYC, Intel Xeon).", "r²SCAN optical spectrum in VASP, 4 runs (102 atoms): 683 to 1,118 s each on 16 vCPUs (AMD EPYC, Intel Xeon).", "r²SCAN+rVV10 elastic constants in VASP, with no result: 856 s on 16 vCPUs (AMD EPYC)."]}